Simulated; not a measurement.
{"formula": "CaTa2O6", "space_group": "C2/m", "property": "surface energy and band edges", "of": {"face": "(1 0 -1)", "termination": "O, with O at 0.25 Å and TaO at 0.85 Å beneath it as cut"}, "method": {"name": "r²SCAN on a slab, with HSE06 for the band edges that are marked so", "program": "dft", "known_error": "In our tests on ten faces, ionisation energies were on average 0.4 eV off in HSE06 and 0.8 in r²SCAN, and up to 1.1 and 1.7 too low (MgO), and seven faces' affinities 0.3 and 0.4 eV off on average, and up to 0.9 and 1.2; the surface energy is untested."}, "notes": ["The band edges are the crystal's own, and leave out the face's states in the gap.", "The cut breaks 5.6 Ca–O (2.35 Å) and 5.6 Ta–O (2.21 Å) bonds per nm², for the two new faces together.", "The slab is bare and stoichiometric. A learned potential (PET-OMat) chose its cut and starting positions, from which r²SCAN relaxed it, with its middle held. A reconstruction may have been missed.", "The values leave out spin–orbit coupling.", "The remaining notes are on the crystal's structure and ground state.", "In a wide-gap oxide of Ti, V, Nb, Ta, Mo or W, the gap in r²SCAN is typically 0 to 15% below the measured edge of absorption, by our tests."], "values": {"surface_energy_J_per_m2": 0.69, "ionisation_energy_eV": 7.52, "electron_affinity_eV": 2.77, "ionisation_energy_hse06_eV": 8.27, "electron_affinity_hse06_eV": 2.41, "gap_at_face_eV": 4.15, "filled_surface_states_above_valence_top_eV": 0.6, "tensile_surface_stress_averaged_over_directions_N_per_m": 1.9, "outer_atoms_move_out_from_slab_middle_A": {"O": -0.03}}, "structure": {"cell": {"a": 9.976, "b": 3.817, "c": 7.241, "beta": 116.1}, "sites": [["Ca", "2a", 0, 0, 0], ["Ta", "4i", 0.1785, 0, 0.626], ["O", "4i", 0.0158, 0, 0.6862], ["O", "4i", 0.2995, 0, 0.4336], ["O", "4i", 0.3369, 0, 0.8786]], "relaxed_in": "r²SCAN", "starting_structure": "a calculated one from the Alexandria database", "slab": {"atoms": 45, "thickness_A": 17.2, "surface_cell": {"a": 3.82, "b": 9.4, "gamma": 90.0}}}, "ground_state": {"method": "r²SCAN", "program": "dft", "energy_above_hull_meV_per_atom": 46, "magnetic_order": "none"}, "notes_on_the_results": {"notes": ["The remaining notes are on the crystal's structure and ground state.", "The crystal lies 46 meV per atom above another structure of this formula, a measured one (COD 9012587) in space group Pnma."]}, "run_times": {"this_property": ["The learned potential PET-OMat, first guess at the structure, which DFT may not use (9 atoms): 9 s on 4 vCPUs (AMD EPYC).", "The learned potential PET-OMat, screening and relaxations of candidate slabs, 3 runs (at most 128 atoms): from 60 s (1 face) to 4.6 min (13 faces) on 16 vCPUs (AMD EPYC), summing to 6.7 min.", "r²SCAN relaxation in a fixed cell, 6 runs (cell with vacuum): from 17 s (54 atoms, 6 k-points, 5 steps) to 45 s (45 atoms, 10 k-points, 7 steps) on 16 vCPUs, summing to 2.6 min.", "r²SCAN single point, 7 runs: from 12 s (9 atoms, 126 k-points) to 62 s (54 atoms, 4 k-points, cell with vacuum) on 4 vCPUs (Intel Xeon), summing to 3.6 min.", "r²SCAN single point, 5 runs (cell with vacuum): from 14 s (45 atoms, 18 k-points) to 27 s (54 atoms, 9 k-points) on 16 vCPUs, summing to 1.7 min.", "r²SCAN single point with band energies, 3 runs (cell with vacuum): from 45 s (45 atoms, 18 k-points, bands at 21 k-points) to 93 s (54 atoms, 12 k-points, bands at 29 k-points) on 16 vCPUs (Intel Xeon), summing to 3.6 min.", "r²SCAN single point with band energies, 2 runs (9 atoms, bands at 1 k-point): 7 s (50 k-points) and 7 s (81 k-points) on 4 vCPUs (Intel Xeon).", "HSE06 single point with band energies (9 atoms, 50 k-points, bands at 4 k-points): 11 s on 16 vCPUs (Intel Xeon).", "HSE06 single point, 3 runs (cell with vacuum): from 45 s (27 atoms, 8 k-points) to 2.1 min (54 atoms, 4 k-points) on 16 vCPUs (Intel Xeon), summing to 4.0 min.", "Together these used 5.3 vCPU-hours.", "These runs were for 3 cuts of its faces together."]}}